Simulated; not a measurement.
{"formula": "C6H6BrCuNO4", "space_group": "P2_1/c", "property": "relaxed structure and formation energy", "method": {"name": "r²SCAN+rVV10", "program": "dft", "known_error": "On molecular and organic crystals with hydrogen in our tests, none with a Hubbard U, it put 14 formation energies 0.1 eV per atom below their measured enthalpies, and made volumes 5% too small, on average. Its competing phases and elements may have used any of our builds. Put on one zero, their energies agreed within 0.13 meV per atom in nine of ten, but about one magnetic run in fifty ended in another state."}, "notes": ["The hull is built from a list of measured and predicted phases of these elements, in the same method. Most of those were relaxed by a learned potential and then loosely by DFT, which in a few left the potential's cell as it was.", "In our tests the cohesive energies of 22 transition metals missed by 0.4 eV per atom on average, and a compound carries its elements' errors in proportion.", "The formation energy leaves out zero-point energy, which matters with so much hydrogen.", "An organic compound can lie far above the hull and still keep, since its bonds change only over high barriers.", "The groups are judged by their atoms' distances, and leave out bonds to metals.", "A label such as H1 counts that element's sites, in the structure's order.", "The formation energy is relative to N₂ molecules, H₂ molecules, fcc Cu, graphite, O₂ molecules and solid Br₂.", "Our list of phases has no other structure of this formula, so none was compared.", "r²SCAN binds monovalent Cu in oxides too weakly against divalent Cu and the metal, by about 0.1 eV for each Cu atom in our test against measurement. So it makes Cu₂O unstable against CuO and Cu, though the real one is stable. r²SCAN binds monovalent Cu in halides too weakly against divalent Cu and the metal, by 0.3 to 0.5 eV for each Cu atom in our tests against measurement. So it makes the real CuCl, CuBr and CuI unstable, and halides with less Cu too stable.", "Without a U, the gap in r²SCAN+rVV10 of a compound with moments on an open d shell can be several times too narrow.", "r²SCAN+rVV10 can choose the wrong magnetic order, or give one to a crystal that really has none."], "caution": "Some of these results are doubtful; see the notes after them.", "values": {"formation_energy_eV_per_atom": -0.415, "energy_above_hull_meV_per_atom": 271, "cohesive_energy_eV_per_atom": 4.73, "band_gap_eV": 1.32, "gap_is_direct": true, "least_direct_gap_eV": 1.32, "density_g_per_cm3": 2.41, "volume_Å3_per_atom": 10.86, "magnetic_order": "ferromagnetic", "kind_of_order_is_decided_in_this_method": false, "net_moment_μB_per_formula_unit": 1.0, "covalent_groups_of_non_metals_per_formula_unit": {"C6H4NO3": 1, "H2O": 1}, "dimensions_of_bonding": 2, "is_polar": false, "nearest_neighbours_Å": {"H–O": 0.98, "H–C": 1.08, "C–O": 1.24, "N–O": 1.32, "N–C": 1.35, "Cu–O": 1.93, "H–Br": 2.33}, "neighbours": {"N": "1 O at 1.32 Å and 2 C at 1.35 and 1.36 Å", "H1, H2, H3 and H4": "1 C at 1.08 Å", "H5": "1 O at 0.99 Å, facing 1 O at 1.75 Å (O–H···O 156°)", "H6": "1 O at 0.98 Å, facing 1 Br at 2.33 Å (O–H···Br 164°)", "Cu": "5 O (3 at 1.93 to 1.98 and 2 at 2.38 to 2.45 Å) and 1 Br at 2.40 Å [CuO₅Br octahedron, uneven bonds, angles 76 to 103°]", "C1, C2 and C3": "1 H at 1.08 Å and 2 C at 1.38 to 1.39 Å (C–C–C 119 to 121°)", "C4": "1 H at 1.08 Å, 1 N at 1.35 Å and 1 C at 1.38 Å (N–C–C 120°)", "C5": "1 N at 1.36 Å and 2 C at 1.39 and 1.50 Å", "C6": "2 O at 1.24 and 1.28 Å (124° apart) and 1 C at 1.50 Å", "O1": "1 C at 1.24 Å and 1 Cu at 2.45 Å (C–O–Cu 117°)", "O2": "1 N at 1.32 Å and 2 Cu at 1.97 and 2.38 Å", "O3": "1 C at 1.28 Å and 1 Cu at 1.93 Å (C–O–Cu 127°)", "O4": "2 H at 0.98 and 0.99 Å (104° apart) and 1 Cu at 1.98 Å", "Br": "1 H at 2.33 Å (bonded to another atom) and 1 Cu at 2.40 Å"}, "shortest_distances_of_other_pairs_Å": {"Cu–Cu": 3.43}, "lowest_mixture_of_other_formulas": [{"formula": "NH4Br", "space_group": "P-43m", "share_of_atoms": 0.316, "formation_energy_eV_per_atom": -0.6, "structure_is_from": "the Materials Project"}, {"formula": "CO2", "space_group": "Pa-3", "share_of_atoms": 0.237, "formation_energy_eV_per_atom": -1.384, "structure_is_from": "the Materials Project"}, {"formula": "C", "share_of_atoms": 0.237}, {"formula": "H2O", "space_group": "R-3", "share_of_atoms": 0.158, "formation_energy_eV_per_atom": -1.067, "structure_is_from": "the Materials Project"}, {"formula": "Cu", "share_of_atoms": 0.053}], "energy_above_that_mixture_meV_per_atom": 271}, "measured": ["Measured at 173 K: a = 9.712 Å, b = 10.030 Å, c = 9.498 Å and β = 110.82° (Wang et al., Acta Crystallographica E, 2011; COD 2229080). The relaxed volume is 4.5% smaller. In the measured cell, the relaxed fractional coordinates put every atom but H within 0.08 Å of its measured place, and every H within 0.45 Å. A measured place of H is often rough, above all where it was found with X-rays, which hardly see H and put it too near the atom that it is bonded to.", "Measured: volume 11.38 Å³/atom (173 K, diffraction)."], "structure": {"cell": {"a": 9.616, "b": 9.71, "c": 9.471, "beta": 111.03}, "sites": [["N", "4e", 0.2168, 0.0366, 0.3853], ["H", "4e", 0.013, 0.2463, 0.5115], ["H", "4e", 0.1247, 0.0641, 0.8344], ["H", "4e", 0.1503, 0.6129, 0.7233], ["H", "4e", 0.1924, 0.6233, 0.1903], ["H", "4e", 0.4705, 0.6282, 0.3208], ["H", "4e", 0.4844, -0.0169, 0.2163], ["Cu", "4e", 0.4918, 0.1561, 0.4132], ["C", "4e", 0.0393, 0.0055, 0.7495], ["C", "4e", 0.0364, 0.1675, 0.442], ["C", "4e", 0.0769, 0.5986, 0.1688], ["C", "4e", 0.1082, 0.5355, 0.7797], ["C", "4e", 0.1846, 0.1366, 0.4691], ["C", "4e", 0.3068, 0.2138, 0.5878], ["O", "4e", 0.2807, 0.2453, 0.1993], ["O", "4e", 0.3557, 0.0027, 0.4057], ["O", "4e", 0.428, 0.2383, 0.5649], ["O", "4e", 0.4467, 0.5594, 0.2386], ["Br", "4e", 0.3206, 0.6695, 0.5483]], "relaxed_in": "r²SCAN+rVV10", "before_relaxation": {"source": "a measured one from the Crystallography Open Database", "space_group": "P2_1/c", "cell": {"a": 9.712, "b": 10.03, "c": 9.498, "beta": 110.82}, "sites": [["N", "4e", 0.218, 0.0394, 0.3842], ["H", "4e", 0.014, 0.2309, 0.4987], ["H", "4e", 0.1092, 0.0496, 0.8256], ["H", "4e", 0.1377, 0.5978, 0.7232], ["H", "4e", 0.1715, 0.6229, 0.1908], ["H", "4e", 0.4672, 0.6096, 0.3188], ["H", "4e", 0.4763, 0.0236, 0.1945], ["Cu", "4e", 0.491, 0.1554, 0.4113], ["C", "4e", 0.0343, 0.001, 0.751], ["C", "4e", 0.0387, 0.165, 0.4398], ["C", "4e", 0.0713, 0.5999, 0.17], ["C", "4e", 0.1116, 0.5293, 0.7782], ["C", "4e", 0.1845, 0.1373, 0.4668], ["C", "4e", 0.3066, 0.2138, 0.5851], ["O", "4e", 0.2807, 0.2489, 0.1967], ["O", "4e", 0.3577, 0.0071, 0.4067], ["O", "4e", 0.4245, 0.2382, 0.5602], ["O", "4e", 0.4487, 0.5604, 0.2414], ["Br", "4e", 0.3224, 0.6768, 0.5497]]}}, "notes_on_the_results": {"notes": ["DFT reaches this structure both by itself and after a learned potential has taken the relaxation's first steps. No distortion of lower symmetry was looked for, except any that an order of spins or orbitals brings, so the crystal may be unstable against one.", "Through its 5 O and 1 Br, Cu shares an edge with 1 Cu. That count leaves out N and C.", "The strongest bonds, judged by their lengths, form layers, and the shortest contact between those is H–O at 2.40 Å. Between atoms other than H it is C–C at 3.29 Å.", "The relaxed crystal is itself among the listed phases, and the Materials Project or the COD lists a sample in its space group.", "The magnetic order is undecided, since the lowest states are too close to rank with confidence.", "The gap depends on the order: in r²SCAN+rVV10 and on the same k-points, another state, with opposed spins and no net moment, has a gap that is 0.08 eV wider.", "The band gap is direct, at Γ. Both edges of the gap belong to the minority spin."]}, "run_times": {"relaxation_and_ground_state": ["The learned potential PET-MAD, first guess at the structure, which DFT may not use (76 atoms): 35 s on 4 vCPUs (AMD EPYC).", "r²SCAN+rVV10 single point, 15 runs: from 10 s (76 atoms, 8 k-points, light settings) to 25 s (152 atoms, 4 k-points, spin-polarised, light settings) on 16 vCPUs (AMD EPYC), summing to 5.0 min.", "r²SCAN+rVV10 relaxation, 5 runs (76 atoms, spin-polarised): from 49 s (48 k-points, 2 steps) to 2.0 min (48 k-points, 4 steps) on 16 vCPUs (AMD EPYC), summing to 6.2 min.", "r²SCAN+rVV10 single point with band energies, 2 runs (76 atoms, 48 k-points, spin-polarised): 38 s (bands at 5 k-points) and 1.7 min (bands at 59 k-points) on 16 vCPUs (AMD EPYC).", "Together these used 3.6 vCPU-hours."]}}